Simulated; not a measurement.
{"formula": "Mg14ZrV", "space_group": "Amm2", "property": "magnetic ground state among collinear orders", "method": {"name": "r²SCAN", "program": "dft", "known_error": "On metals of V to Ni other than oxides and halides in our tests, it told rightly whether a magnet has a net moment or is an antiferromagnet in 82 of 96, made strong magnets' net moments 14% too large on average, and gave moments to 13 of 22 that have no magnetic order. Its competing phases and elements may have used any of our builds. Put on one zero, their energies agreed within 0.13 meV per atom in nine of ten, but about one magnetic run in fifty ended in another state."}, "notes": ["The moments are spins alone, and a site's is that within a sphere whose radius is about 0.4 of its atom's shortest bond.", "Plain r²SCAN's moments in the antiferromagnetic metals that we tested were about right where the measured ones are large, but 1 to 2 μB too high where those are about 2 μB or less. Plain r²SCAN also gives moments, small or large, to many metals that have no magnetic order."], "caution": "Some of these results are doubtful; see the notes after them.", "values": {"magnetic_order": "antiferromagnetic", "kind_of_order_is_decided_in_this_method": true, "net_moment_μB_per_formula_unit": 0.0, "site_moments_μB": {"Zr": [0.04, -0.04], "V": [2.94, -2.94]}, "list_of_orders": [{"order": "the ground state's order (spins opposed in none of the V–V pairs at 6.25 Å, all at 6.36 Å and all at 10.17 Å)", "energy_meV_per_magnetic_atom": -79}, {"order": "spins opposed in none of the V–V pairs at 6.25 Å, all at 6.36 Å and none at 10.17 Å", "energy_meV_per_magnetic_atom": -62}, {"order": "parallel spins", "energy_meV_per_magnetic_atom": 0}, {"order": "spins opposed in none of the V–V pairs at 6.25 Å, none at 6.36 Å and all at 10.17 Å", "energy_meV_per_magnetic_atom": 1.9}, {"order": "spins opposed in all of the V–V pairs at 6.25 Å, half at 6.36 Å and all at 10.17 Å", "energy_meV_per_magnetic_atom": 4.9}]}, "structure": {"cell": {"a": 10.166, "b": 6.226, "c": 11.131}, "sites": [["Mg", "2a", 0, 0, 0], ["Mg", "2a", 0, 0, 0.4992], ["Mg", "4c", 0.2487, 0, 0.6611], ["Mg", "4c", 0.2621, 0, 0.1574], ["Mg", "4d", 0, 0.248, 0.2493], ["Mg", "4e", 0.5, 0.2446, 0.7547], ["Mg", "8f", 0.2547, 0.2497, 0.9147], ["Zr", "2b", 0.5, 0, 0.5051], ["V", "2b", 0.5, 0, 0.9993]], "relaxed_in": "r²SCAN", "starting_structure": "a calculated one from the Alexandria database"}, "ground_state": {"method": "r²SCAN", "program": "dft", "energy_above_hull_meV_per_atom": 59}, "notes_on_the_results": {"notes": ["By their coarse meshes of k-points, the list's energies can be several meV off.", "Learned potentials relaxed some other structures of this formula and put them higher, and DFT didn't calculate them, so one may still be lower.", "Spins are parallel out to 6.23 Å, and opposed in all of the V–V pairs at 6.38 Å. The spins form alternating (102) layers, 4.9 Å apart. With its spins parallel, the net moment is 4.17 μB per formula unit, which counts the spin outside the spheres too.", "This is the lowest state found from seven collinear starts. The list's distances and energies, per V, are from rougher runs with fewer k-points, on the structure relaxed from parallel spins. With the two compared states relaxed and with the full k-points, this state lies 84 meV per V below parallel spins. The list leaves out further states, from +19.9 up."]}}